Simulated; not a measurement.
{"material": "amorphous Ge₃₂Sb₁₅Te₅₃", "family": "selector and phase-change alloys", "design": {"base": "Te", "second": "Sb", "second_percent": 15, "third": "Ge", "third_percent": 32, "fourth": null, "fourth_percent": 0}, "nominal_atomic_percent": {"Ge": 32.0, "Sb": 15.0, "Te": 53.0}, "method": "One cell of this glass, which learned potentials quenched from the melt and DFT then relaxed. One cell's values scatter about the glass's. The melts were cooled under a load, which was chosen to bring six trial glasses near their measured densities. So fast a quench leaves more disorder than a real glass has, and the composition may really crystallise or unmix. VASP then calculated the cells in r²SCAN+rVV10 at one k-point, without spin. A learned potential proposes how the ions follow a strain or a field, and directions in which it slides are pinned. That can leave one cell's modulus a fifth too high. The moduli are Voigt's averages, an upper bound. Neighbours are counted within 0.4 Å of the sum of their covalent radii but not across four-membered rings, and their means are over the atoms. The mean bond length averages each kind of bond's median. The formation energy is from the elements' crystals and molecules, with no correction. The electrons' responses are plain r²SCAN's. The spectrum is of independent electrons on a finer mesh, with the empty bands raised by HSE06's shift. Tauc's line is fitted where α is 100,000 to 400,000 per cm. The index is at 1550 nm, from that spectrum alone. The index leaves out the defects' absorption, below the Tauc gap or under 0.25 eV in r²SCAN. A nearly gapless cell's index can be a fifth from the others'.", "check_against_measurements": {"summary": "Against measurements on chalcogenide films and glasses, this method's mean error, and its root-mean-square error in a change, were: density 3% low and 4% (32 cases, and 1 with no value); Young's modulus 14% low and 20% (32 cases); index 7% high and 11% (18 cases); dielectric constant κ 4% high and 24% (8 cases, and 2 with no value); Tauc gap 22% low and 29% (27 cases). Over amorphous materials of all sorts, they were 1% high and 2% for 50 bond lengths, and 1% high and 13% for 53 coordination numbers. Between like materials the Tauc gap did no better than predicting no change. There were too few cases to judge dielectric constant κ. No formation energy or thermal conductivity was compared.", "properties": {"density": {"bar": "met", "least_change_taken_as_resolved": "10%"}, "Young's modulus": {"bar": "missed, with an error in a change of 20%, against a bar of 13% and 44% for predicting no change", "least_change_taken_as_resolved": "22%"}, "refractive index": {"bar": "missed, with an error in a change of 11%, against a bar of 3.5% and 22% for predicting no change", "least_change_taken_as_resolved": "13%"}, "mean bond length": {"bar": "missed, with an error in a change of 2.7% among films, against a bar of 2% and 22% for predicting no change", "least_change_taken_as_resolved": "4%"}, "mean coordination number": {"bar": "missed, with an error in a change of 13% (15% among films), against a bar of 10% and 69% for predicting no change", "least_change_taken_as_resolved": "17%"}}, "failed": {"Tauc gap, between like materials": "an error in a change of 29%, against a bar of 9% and 24% for predicting no change"}}, "atoms_in_the_cell": {"Ge": 32, "Sb": 14, "Te": 52}, "density_g_per_cm3": 5.635, "youngs_modulus_gpa": 24.978, "mean_coordination": 2.959, "mean_bond_length_angstrom": 2.796, "formation_energy_ev_per_atom": 0.048, "bulk_modulus_gpa": 18.594, "shear_modulus_gpa": 9.787, "failures": [], "structure_from_the_learned_potential": {"cubic_cell_side_angstrom": 14.467, "positions_angstrom": {"Ge": [[9.217, 7.845, 14.234], [8.66, 13.435, 1.447], [7.003, 13.571, 8.815], [2.117, 0.976, 8.526], [12.761, 1.04, 10.943], [2.615, 5.428, 0.195], [12.403, 8.859, 12.024], [13.427, 2.289, 8.716], [6.088, 11.758, 5.506], [9.761, 2.862, 8.649], [7.914, 10.763, 4.077], [8.123, 4.536, 7.151], [5.383, 8.109, 6.867], [8.802, 0.425, 5.435], [2.455, 7.048, 8.655], [12.718, 7.297, 14.001], [2.091, 13.695, 12.115], [10.403, 9.779, 13.209], [1.748, 13.088, 5.265], [13.004, 12.83, 14.189], [5.466, 13.49, 10.88], [12.908, 3.193, 14.436], [8.914, 5.285, 11.6], [3.672, 7.084, 1.821], [1.138, 0.658, 1.543], [1.936, 11.415, 8.959], [11.268, 9.055, 5.236], [12.136, 1.035, 3.064], [4.362, 3.3, 3.108], [13.297, 5.332, 10.492], [9.514, 13.064, 9.107], [6.598, 6.064, 4.066]], "Sb": [[12.959, 8.94, 1.666], [0.574, 4.501, 5.941], [2.052, 10.69, 1.091], [2.588, 7.987, 12.258], [8.708, 2.946, 4.558], [4.755, 13.469, 2.831], [8.926, 1.115, 12.161], [12.482, 10.419, 8.909], [8.064, 8.417, 10.27], [2.608, 4.416, 7.98], [0.365, 7.802, 5.33], [9.229, 6.095, 3.747], [5.283, 1.203, 14.026], [8.684, 3.189, 1.341]], "Te": [[0.939, 3.549, 10.167], [10.624, 0.435, 7.437], [5.898, 5.218, 1.675], [13.864, 12.056, 7.007], [3.702, 5.415, 12.322], [1.188, 8.209, 2.35], [2.624, 0.859, 3.998], [9.026, 6.968, 6.432], [8.498, 8.402, 2.169], [13.642, 10.493, 4.71], [5.623, 4.594, 6.019], [4.303, 9.132, 14.444], [0.447, 13.682, 9.839], [10.794, 11.372, 0.761], [10.696, 1.229, 0.64], [0.349, 7.626, 10.068], [11.418, 3.186, 4.707], [2.719, 5.288, 4.154], [4.383, 8.148, 10.064], [3.326, 13.236, 7.491], [10.675, 7.278, 10.481], [11.145, 13.322, 11.233], [6.289, 14.41, 6.087], [6.956, 13.46, 13.12], [7.132, 7.237, 12.767], [12.3, 6.994, 3.671], [2.97, 2.916, 0.754], [14.05, 2.869, 2.41], [3.897, 1.152, 11.221], [3.557, 11.251, 4.291], [7.419, 1.642, 9.697], [7.092, 5.373, 9.525], [10.971, 3.133, 11.283], [12.639, 8.036, 7.354], [14.003, 12.998, 2.231], [0.199, 1.501, 6.496], [0.196, 10.677, 13.343], [6.139, 10.6, 7.808], [6.735, 11.419, 1.765], [7.315, 3.33, 13.182], [2.638, 8.955, 6.829], [3.364, 13.435, 0.339], [6.793, 1.192, 2.217], [9.91, 10.758, 7.846], [10.666, 5.674, 14.387], [5.604, 8.483, 4.227], [12.361, 4.601, 7.988], [9.814, 12.966, 3.971], [0.105, 5.481, 13.623], [8.607, 10.839, 11.705], [3.688, 11.578, 11.221], [14.402, 1.26, 13.231]]}}, "structure_relaxed_by_dft": {"cubic_cell_side_angstrom": 14.648, "positions_angstrom": {"Ge": [[9.328, 7.867, 14.522], [8.82, 13.413, 1.535], [7.204, 13.861, 8.896], [2.205, 1.093, 8.492], [13.206, 0.947, 11.229], [2.625, 5.38, 0.125], [12.523, 8.91, 12.19], [13.403, 2.317, 8.641], [6.088, 11.839, 5.608], [9.886, 3.025, 8.646], [7.869, 10.726, 4.154], [8.376, 4.961, 7.357], [5.424, 8.243, 6.955], [8.928, 0.263, 5.618], [2.504, 7.159, 8.757], [12.816, 7.292, 14.155], [1.999, 13.792, 12.098], [10.611, 9.806, 13.571], [1.757, 13.406, 5.245], [13.061, 13.116, 14.55], [5.289, 13.704, 10.666], [13.228, 3.275, 14.372], [9.115, 5.314, 11.819], [3.738, 7.041, 1.75], [1.349, 0.865, 1.698], [1.87, 11.524, 8.893], [11.323, 9.175, 5.282], [12.613, 1.434, 2.656], [4.581, 3.308, 3.162], [13.385, 5.369, 10.425], [9.714, 13.315, 9.747], [6.658, 6.168, 4.147]], "Sb": [[13.189, 8.964, 1.628], [0.948, 4.537, 6.135], [2.124, 10.632, 1.29], [2.492, 7.969, 12.38], [9.008, 2.767, 4.593], [4.773, 13.404, 2.711], [8.689, 1.233, 11.894], [12.679, 10.81, 8.942], [8.145, 8.655, 10.691], [2.867, 4.476, 8.324], [0.221, 8.09, 5.388], [9.325, 6.209, 3.948], [5.341, 1.075, 14.071], [8.797, 3.033, 1.578]], "Te": [[0.798, 3.567, 10.179], [10.672, 0.363, 7.709], [6.069, 5.294, 1.736], [14.014, 12.313, 6.843], [3.715, 5.442, 12.42], [1.176, 8.041, 2.386], [2.969, 0.913, 4.079], [9.063, 7.557, 6.383], [8.902, 8.527, 2.343], [13.887, 10.705, 4.559], [5.838, 4.685, 6.15], [4.242, 9.17, 14.593], [0.4, 14.084, 9.746], [11.044, 11.43, 0.977], [10.846, 1.177, 0.727], [0.314, 7.675, 10.096], [11.762, 2.617, 4.824], [2.665, 5.172, 4.01], [4.419, 8.175, 10.269], [3.285, 13.419, 7.498], [10.711, 7.402, 10.718], [11.814, 13.35, 11.719], [6.348, 14.498, 6.28], [6.781, 13.52, 12.895], [7.161, 7.408, 13.131], [12.481, 7.054, 3.88], [3.232, 2.914, 0.733], [14.395, 3.304, 2.168], [3.762, 1.157, 11.372], [3.491, 11.397, 4.368], [7.206, 1.822, 9.534], [7.299, 5.607, 9.702], [10.855, 3.169, 11.261], [12.723, 8.342, 7.477], [13.868, 13.754, 2.647], [0.334, 1.687, 6.466], [0.026, 10.807, 14.013], [6.271, 10.667, 7.889], [6.84, 11.41, 1.725], [7.209, 3.217, 13.331], [2.704, 9.153, 6.995], [3.153, 13.444, 0.369], [6.894, 1.02, 2.16], [10.019, 11.121, 8.155], [10.788, 5.652, 14.613], [5.571, 8.565, 4.282], [12.301, 4.723, 7.914], [9.843, 12.953, 4.096], [0.126, 5.558, 13.608], [8.877, 11.017, 12.106], [3.609, 11.672, 11.082], [0.071, 1.1, 13.538]]}}, "run_times": ["melt and quench on a learned NEP in LAMMPS, and an anneal on PET-MAD-S 1.6, 6 runs (96 to 102 atoms): 663 to 1,379 s each on 4 vCPUs (AMD EPYC, Intel Xeon).", "r²SCAN+rVV10 relaxation in VASP, 6 runs (96 to 102 atoms): 479 to 1,379 s each on 16 vCPUs (AMD EPYC, Intel Xeon).", "r²SCAN response to a field in VASP, with no result, 3 runs: 74 to 149 s each on 16 vCPUs (AMD EPYC, Intel Xeon).", "r²SCAN+rVV10 elastic constants in VASP, 6 runs (96 to 102 atoms): 849 to 1,770 s each on 16 vCPUs (AMD EPYC, Intel Xeon).", "HSE06 levels in VASP, 4 runs (96 to 102 atoms): 144 to 191 s each on 16 vCPUs (AMD EPYC, Intel Xeon).", "r²SCAN optical spectrum in VASP, 4 runs (96 to 102 atoms): 443 to 625 s each on 16 vCPUs (AMD EPYC, Intel Xeon).", "r²SCAN response to a field in VASP (98 atoms): 1,706 s on 16 vCPUs (Intel Xeon).", "r²SCAN+rVV10 force constants in VASP (98 atoms): 633 s on 16 vCPUs (AMD EPYC)."]}